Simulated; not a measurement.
{"material": "VB₂ on β-Ga₂O₃(001)", "family": "contacts to zinc oxide and gallium oxide", "design": {"semiconductor": "beta-Ga2O3", "face": "(001)", "contact": "VB2"}, "name": "VB₂ on β-Ga₂O₃(001)", "semiconductor": "beta-Ga2O3", "semiconductor_face": "(001)", "contact": "VB2", "contact_structure": "relaxed from COD 2107290", "contact_space_group": "P6/mmm", "spin": "none, so any magnetic order is left out", "terminating_element": null, "segregated_element": null, "method": "Periodic cells of alternating semiconductor and contact, each with two interfaces and its own orientation of the contact, which takes the strain. The learned potential PET-MAD chose each cell's endings and arrangement. The DFT code then relaxed all but the semiconductor's middle in r²SCAN (PAW, 480 eV). A barrier joins r²SCAN's Fermi level to the bulk's HSE06 band edges through the electrostatic potential in that middle. It and the interface energy are means of the cell's two interfaces. The interface energy is against the bulk semiconductor and the strained contact, whose strain energy is the learned potential's, at the chemical potentials given, which are in the middle of any range that is left free, and against the pure element for any added atoms. That with no reservoir has each cell at the potentials that favour it least, of those that the two crystals allow. A relaxation has settled once its forces are under 0.12 eV/Å and the next step promises under 0.03 eV, or once they are under 0.35 eV/Å and two steps have gained under 0.03 eV.", "check_against_measurements": {"summary": "This method failed its comparison with measurements on such contacts. Against published electron barriers of 28 contacts on ZnO and β-Ga₂O₃, it was 0.57 eV off (root mean square), and 0.28 eV too low on average. The difference between two contacts was 0.75 eV off, which is worse than the 0.25 eV of predicting none, as it makes barriers vary with the metal far more than measured ones do. Compounds and interface energies are unchecked. That comparison came before the search was made to favour stoichiometric faces, and a rerun of most of its cases was still worse than predicting none. The calculated gaps of ZnO and β-Ga₂O₃ are only 2.50 and 4.19 eV, against a measured 3.35 (as quoted in Allen's thesis, University of Canterbury, 2008) and 4.88 (as quoted by Mock et al., Physical Review B 96, 245205, 2017), so hole barriers are probably too low. So these values are this method's, and aren't known to be a real contact's.", "properties": {}}, "notes": ["every interface is clean and at 0 K; the search lets the outer 3 to 4 Å of each crystal mix, which for a reactive metal can take up most or all of the contact, as that may be only 11 Å thick", "the search is short and can miss the lowest arrangement, and the barriers have no image lowering or band bending", "the k-mesh is shifted to leave out the zone's centre, so states at a band's very edge aren't sampled; a negative barrier means that the Fermi level lies in the band, and its size is rough", "in choosing the cells, any more or less O than a stoichiometric face has was priced at whichever end of the semiconductor's range of chemical potentials favours it least"], "caution": "Some of these results are doubtful; see the notes after them.", "electron_barrier_eV": 0.2, "hole_barrier_eV": 3.99, "hse06_band_gap_eV": 4.19, "interface_energy_J_per_m2": 2.16, "interface_energy_with_no_reservoir_J_per_m2": 3.16, "values_are": "means over the cells", "cells_without_a_result": 0, "barrier_standard_error_eV": 0.16, "barrier_standard_error_is": "from the 0.27 eV by which such a contact's cells usually scatter", "chemical_potentials_against_the_elements_eV": {"Ga": -2.61, "O": -1.74, "V": -1.16, "B": -0.58}, "cells": [{"contact_face": "(10-10)", "contact_strains_percent": [1.8, 1.7], "area_angstrom2": 74.5, "formula": "B80Ga64O96V48", "electron_barrier_eV": -0.04, "hole_barrier_eV": 4.23, "interface_energy_J_per_m2": 2.19, "rough_electron_barriers_at_the_semiconductors_upper_and_lower_faces_from_the_field_in_its_middle_eV": [0.06, -0.14], "k_mesh": [4, 2, 1], "largest_force_eV_per_angstrom": 0.084, "relaxation_settled": true, "thickest_mixed_layer_angstrom": 0.0, "contact_atoms": 128, "contact_atoms_over_3.6_angstrom_from_the_semiconductors": 82, "structure_from_the_learned_potential": {"lattice_angstrom": [[-6.077, 0.0, 0.0], [0.0, -12.256, 0.0], [-1.217, 6.047, 37.099]], "species": ["V", "V", "V", "V", "V", "V", "V", "V", "B", "B", "B", "B", "B", "B", "B", "B", "B", "B", "B", "B", "B", "B", "B", "B", "V", "V", "V", "V", "V", "V", "V", "V", "O", "O", "O", "O", "O", "O", "Ga", "Ga", "Ga", "Ga", "O", "O", "Ga", "Ga", "Ga", "Ga", "O", "O", "O", "O", "O", "O", "O", "O", "Ga", "Ga", "Ga", "Ga", "O", "O", "O", "O", "Ga", "Ga", "Ga", "Ga", "O", "O", "O", "O", "O", "O", "O", "O", "Ga", "Ga", "Ga", "Ga", "O", "O", "O", "O", "Ga", "Ga", "Ga", "Ga", "O", "O", "O", "O", "O", "O", "O", "O", "Ga", "Ga", "Ga", "Ga", "O", "O", "O", "O", "Ga", "Ga", "Ga", "Ga", "O", "O", "O", "O", "O", "O", "O", "O", "Ga", "Ga", "Ga", "Ga", "O", "O", "O", "O", "Ga", "Ga", "Ga", "Ga", "O", "O", "O", "O", "O", "O", "O", "O", "Ga", "Ga", "Ga", "Ga", "O", "O", "O", "O", "Ga", "Ga", "Ga", "Ga", "O", "O", "O", "O", "O", "O", "O", "O", "Ga", "Ga", "Ga", "Ga", "O", "O", "O", "O", "Ga", "Ga", "Ga", "Ga", "O", "O", "O", "O", "O", "O", "O", "O", "Ga", "Ga", "Ga", "Ga", "O", "O", "O", "O", "Ga", "Ga", "Ga", "Ga", "O", "O", "O", "O", "V", "V", "V", "V", "V", "V", "V", "V", "B", "B", "B", "B", "B", "B", "B", "B", "B", "B", "B", "B", "B", "B", "B", "B", "V", "V", "V", "V", "V", "V", "V", "V", "B", "B", "B", "B", "B", "B", "B", "B", "B", "B", "B", "B", "B", "B", "B", "B", "V", "V", "V", "V", "V", "V", "V", "V", "B", "B", "B", "B", "B", "B", "B", "B", "B", "B", "B", "B", "B", "B", "B", "B", "V", "V", "V", "V", "V", "V", "V", "V", "B", "B", "B", "B", "B", "B", "B", "B", "B", "B", "B", "B", "B", "B", "B", "B"], "cartesian_positions_angstrom": [[-5.612, -4.414, -14.718], [-2.574, -4.414, -14.718], [-5.596, -7.498, -14.728], [-2.558, -7.498, -14.728], [-5.632, -10.538, -14.701], [-2.594, -10.538, -14.701], [-5.638, -1.359, -14.68], [-2.6, -1.359, -14.68], [-1.031, -5.942, -13.909], [-4.069, -5.942, -13.909], [-1.1, -12.042, -13.826], [-4.138, -12.042, -13.826], [-4.085, -9.037, -13.805], [-1.047, -9.037, -13.805], [-1.078, -2.902, -13.776], [-4.116, -2.902, -13.776], [-2.542, -5.937, -13.083], [-5.58, -5.937, -13.083], [-2.626, -12.059, -13.0], [-5.665, -12.059, -13.0], [-5.599, -9.008, -12.967], [-2.56, -9.008, -12.967], [-5.642, -2.926, -12.875], [-2.604, -2.926, -12.875], [-4.017, -7.383, -12.288], [-0.979, -7.383, -12.288], [-1.113, -1.26, -12.249], [-4.151, -1.26, -12.249], [-1.067, -4.555, -12.195], [-4.105, -4.555, -12.195], [-4.15, -10.609, -12.06], [-1.111, -10.609, -12.06], [-3.856, -5.974, -10.882], [-0.817, -5.974, -10.882], [-4.247, -12.254, -10.725], [-1.208, -12.254, -10.725], [-5.729, -10.229, -10.519], [-2.69, -10.229, -10.519], [-2.415, -8.384, -10.508], [-5.453, -8.385, -10.508], [-5.978, -2.585, -10.397], [-2.939, -2.585, -10.397], [-1.494, -3.77, -10.081], [-4.532, -3.77, -10.081], [-5.827, -11.881, -9.532], [-2.789, -11.881, -9.532], [-1.665, -5.57, -9.302], [-4.703, -5.569, -9.301], [-4.888, -7.525, -8.86], [-1.851, -7.524, -8.86], [-2.917, -1.48, -8.827], [-5.955, -1.48, -8.826], [-1.407, -11.641, -8.165], [-4.445, -11.641, -8.165], [-0.122, -5.445, -8.108], [-3.16, -5.446, -8.108], [-4.494, -1.29, -7.446], [-1.456, -1.29, -7.446], [-0.059, -7.476, -7.398], [-3.098, -7.477, -7.397], [-3.069, -9.381, -7.246], [-0.03, -9.381, -7.246], [-4.566, -3.2, -7.176], [-1.527, -3.201, -7.176], [-4.583, -10.339, -6.828], [-1.544, -10.339, -6.828], [-3.051, -4.112, -6.758], [-0.012, -4.112, -6.757], [-4.59, -7.084, -6.291], [-2.997, -0.938, -6.282], [-1.551, -7.084, -6.292], [0.041, -0.938, -6.282], [-4.564, -10.758, -5.06], [-3.039, -4.664, -5.041], [-1.526, -10.758, -5.06], [-0.0, -4.664, -5.04], [-4.557, -7.505, -4.484], [-3.038, -1.377, -4.484], [-1.519, -7.505, -4.484], [0.0, -1.377, -4.484], [-4.557, -2.371, -4.196], [-3.038, -8.498, -4.196], [-1.519, -2.371, -4.196], [0.0, -8.498, -4.196], [-4.557, -4.28, -3.866], [-3.038, -10.408, -3.866], [-1.519, -4.28, -3.866], [0.0, -10.408, -3.866], [-4.557, -6.171, -3.178], [-3.038, -0.043, -3.178], [-1.519, -6.171, -3.178], [0.0, -0.043, -3.178], [-4.557, -10.242, -2.462], [-3.038, -4.115, -2.462], [-1.519, -10.242, -2.462], [0.0, -4.115, -2.462], [-4.557, -12.133, -1.775], [-3.038, -6.005, -1.775], [-1.519, -12.133, -1.775], [0.0, -6.005, -1.775], [-4.557, -1.787, -1.445], [-3.038, -7.915, -1.445], [-1.519, -1.787, -1.445], [0.0, -7.915, -1.445], [-4.557, -8.908, -1.156], [-3.038, -2.78, -1.156], [-1.519, -8.908, -1.156], [0.0, -2.78, -1.156], [-4.557, -5.652, -0.616], [-3.038, -11.78, -0.616], [-1.519, -5.652, -0.616], [0.0, -11.78, -0.616], [-4.557, -9.376, 0.616], [-3.038, -3.248, 0.616], [-1.519, -9.376, 0.616], [0.0, -3.248, 0.616], [-4.557, -6.119, 1.156], [-3.038, -12.247, 1.156], [-1.519, -6.119, 1.156], [0.0, -12.247, 1.156], [-4.557, -0.985, 1.445], [-3.038, -7.113, 1.445], [-1.519, -0.985, 1.445], [0.0, -7.113, 1.445], [-4.557, -2.894, 1.775], [-3.038, -9.022, 1.775], [-1.519, -2.894, 1.775], [0.0, -9.022, 1.775], [-4.557, -4.785, 2.462], [-3.038, -10.913, 2.462], [-1.519, -4.785, 2.462], [0.0, -10.913, 2.462], [-4.557, -8.857, 3.178], [-3.038, -2.729, 3.178], [-1.519, -8.857, 3.178], [0.0, -2.729, 3.178], [-4.557, -10.747, 3.866], [-3.038, -4.619, 3.866], [-1.519, -10.747, 3.866], [0.0, -4.619, 3.866], [-4.557, -0.401, 4.196], [-3.038, -6.529, 4.196], [-1.519, -0.401, 4.196], [0.0, -6.529, 4.196], [-4.557, -7.522, 4.484], [-3.038, -1.394, 4.484], [-1.519, -7.522, 4.484], [0.0, -1.394, 4.484], [-4.559, -4.254, 5.045], [-3.036, -10.381, 5.045], [-1.521, -4.254, 5.045], [0.002, -10.381, 5.045], [-4.593, -7.965, 6.278], [-3.002, -1.838, 6.278], [-1.556, -7.966, 6.278], [0.037, -1.838, 6.278], [-3.033, -10.861, 6.794], [-4.56, -4.733, 6.795], [-1.522, -4.733, 6.795], [0.006, -10.861, 6.795], [-1.51, -11.813, 7.184], [-4.548, -11.813, 7.184], [-6.084, -5.686, 7.184], [-3.045, -5.686, 7.184], [-0.059, -7.596, 7.418], [-1.461, -1.468, 7.419], [-3.096, -7.596, 7.42], [-4.499, -1.468, 7.419], [-0.096, -9.534, 8.128], [-3.135, -9.535, 8.128], [-1.422, -3.406, 8.128], [-4.461, -3.406, 8.129], [-2.884, -1.338, 8.822], [-5.924, -1.338, 8.822], [-1.674, -7.465, 8.825], [-4.714, -7.465, 8.824], [-2.831, -3.246, 9.445], [-5.869, -3.246, 9.445], [-1.726, -9.374, 9.444], [-4.764, -9.374, 9.444], [-1.422, -11.217, 10.09], [-4.461, -11.217, 10.09], [-0.092, -5.089, 10.092], [-3.13, -5.089, 10.092], [-5.866, -0.204, 10.345], [-2.828, -0.204, 10.345], [-4.766, -6.331, 10.346], [-1.728, -6.331, 10.346], [-0.404, -9.057, 10.761], [-3.442, -9.056, 10.762], [-4.155, -2.93, 10.76], [-1.117, -2.93, 10.76], [-3.79, -4.405, 12.15], [-0.752, -4.405, 12.15], [-3.807, -10.528, 12.151], [-0.769, -10.528, 12.15], [-0.857, -1.548, 12.234], [-3.895, -1.548, 12.234], [-0.664, -7.676, 12.237], [-3.702, -7.676, 12.237], [-2.243, -6.021, 12.871], [-5.282, -6.021, 12.871], [-5.355, -12.146, 12.869], [-2.317, -12.146, 12.869], [-5.262, -9.123, 13.017], [-2.224, -9.123, 13.017], [-2.336, -2.998, 13.015], [-5.375, -2.998, 13.015], [-0.735, -6.023, 13.761], [-3.774, -6.023, 13.761], [-3.827, -12.15, 13.757], [-0.789, -12.15, 13.757], [-3.845, -2.985, 13.846], [-0.807, -2.985, 13.846], [-0.716, -9.111, 13.849], [-3.754, -9.111, 13.849], [-5.287, -7.555, 14.677], [-2.249, -7.555, 14.677], [-2.313, -1.428, 14.672], [-5.352, -1.428, 14.672], [-2.27, -10.635, 14.682], [-5.308, -10.635, 14.682], [-5.331, -4.51, 14.684], [-2.293, -4.51, 14.684], [-0.755, -6.032, 15.524], [-0.78, -2.974, 15.562], [-0.769, -12.159, 15.517], [-0.744, -9.099, 15.565], [-3.793, -6.032, 15.524], [-3.818, -2.974, 15.562], [-3.807, -12.159, 15.517], [-3.782, -9.099, 15.565], [-5.315, -6.033, 16.386], [-5.333, -2.971, 16.396], [-5.323, -12.16, 16.377], [-5.304, -9.096, 16.401], [-2.277, -6.033, 16.386], [-2.295, -2.971, 16.396], [-2.284, -12.16, 16.377], [-2.266, -9.096, 16.401], [-3.804, -4.505, 17.256], [-3.808, -1.436, 17.25], [-3.795, -10.628, 17.252], [-3.792, -7.561, 17.261], [-0.766, -4.505, 17.256], [-0.769, -1.436, 17.25], [-0.757, -10.628, 17.252], [-0.754, -7.561, 17.261], [-5.319, -6.034, 18.113], [-5.323, -2.973, 18.114], [-5.318, -12.16, 18.098], [-5.314, -9.094, 18.12], [-2.281, -6.034, 18.113], [-2.285, -2.973, 18.114], [-2.28, -12.16, 18.098], [-2.276, -9.094, 18.12], [-3.801, -6.034, 18.966], [-3.802, -2.973, 18.96], [-3.796, -12.16, 18.944], [-3.796, -9.093, 18.97], [-0.763, -6.034, 18.966], [-0.763, -2.973, 18.96], [-0.758, -12.16, 18.944], [-0.758, -9.093, 18.97], [-2.285, -4.503, 19.828], [-2.275, -1.44, 19.805], [-2.276, -10.622, 19.812], [-2.284, -7.563, 19.828], [-5.323, -4.503, 19.828], [-5.314, -1.44, 19.805], [-5.314, -10.622, 19.812], [-5.322, -7.563, 19.828], [-3.81, -6.034, 20.691], [-3.797, -2.976, 20.681], [-3.789, -12.158, 20.657], [-3.8, -9.093, 20.697], [-0.771, -6.034, 20.691], [-0.759, -2.976, 20.681], [-0.751, -12.158, 20.657], [-0.762, -9.093, 20.697], [-2.292, -6.024, 21.535], [-2.275, -2.979, 21.536], [-2.267, -12.16, 21.485], [-2.282, -9.092, 21.56], [-5.331, -6.024, 21.535], [-5.313, -2.979, 21.536], [-5.305, -12.16, 21.485], [-5.321, -9.092, 21.56]]}, "structure_relaxed_in_r2scan": {"lattice_angstrom": [[-6.077, 0.0, 0.0], [0.0, -12.256, 0.0], [-1.31, 6.023, 37.086]], "species": ["V", "V", "V", "V", "V", "V", "V", "V", "B", "B", "B", "B", "B", "B", "B", "B", "B", "B", "B", "B", "B", "B", "B", "B", "V", "V", "V", "V", "V", "V", "V", "V", "O", "O", "O", "O", "O", "O", "Ga", "Ga", "Ga", "Ga", "O", "O", "Ga", "Ga", "Ga", "Ga", "O", "O", "O", "O", "O", "O", "O", "O", "Ga", "Ga", "Ga", "Ga", "O", "O", "O", "O", "Ga", "Ga", "Ga", "Ga", "O", "O", "O", "O", "O", "O", "O", "O", "Ga", "Ga", "Ga", "Ga", "O", "O", "O", "O", "Ga", "Ga", "Ga", "Ga", "O", "O", "O", "O", "O", "O", "O", "O", "Ga", "Ga", "Ga", "Ga", "O", "O", "O", "O", "Ga", "Ga", "Ga", "Ga", "O", "O", "O", "O", "O", "O", "O", "O", "Ga", "Ga", "Ga", "Ga", "O", "O", "O", "O", "Ga", "Ga", "Ga", "Ga", "O", "O", "O", "O", "O", "O", "O", "O", "Ga", "Ga", "Ga", "Ga", "O", "O", "O", "O", "Ga", "Ga", "Ga", "Ga", "O", "O", "O", "O", "O", "O", "O", "O", "Ga", "Ga", "Ga", "Ga", "O", "O", "O", "O", "Ga", "Ga", "Ga", "Ga", "O", "O", "O", "O", "O", "O", "O", "O", "Ga", "Ga", "Ga", "Ga", "O", "O", "O", "O", "Ga", "Ga", "Ga", "Ga", "O", "O", "O", "O", "V", "V", "V", "V", "V", "V", "V", "V", "B", "B", "B", "B", "B", "B", "B", "B", "B", "B", "B", "B", "B", "B", "B", "B", "V", "V", "V", "V", "V", "V", "V", "V", "B", "B", "B", "B", "B", "B", "B", "B", "B", "B", "B", "B", "B", "B", "B", "B", "V", "V", "V", "V", "V", "V", "V", "V", "B", "B", "B", "B", "B", "B", "B", "B", "B", "B", "B", "B", "B", "B", "B", "B", "V", "V", "V", "V", "V", "V", "V", "V", "B", "B", "B", "B", "B", "B", "B", "B", "B", "B", "B", "B", "B", "B", "B", "B"], "cartesian_positions_angstrom": [[-5.517, -4.389, -14.689], [-2.478, -4.389, -14.689], [-5.496, -7.468, -14.696], [-2.458, -7.468, -14.696], [-5.541, -10.513, -14.68], [-2.503, -10.513, -14.68], [-5.544, -1.345, -14.688], [-2.506, -1.345, -14.688], [-0.924, -5.922, -13.874], [-3.963, -5.922, -13.874], [-1.015, -12.033, -13.808], [-4.053, -12.033, -13.808], [-3.989, -9.006, -13.787], [-0.95, -9.006, -13.787], [-0.99, -2.885, -13.779], [-4.028, -2.885, -13.779], [-2.434, -5.915, -13.036], [-5.472, -5.915, -13.036], [-2.544, -12.051, -12.988], [-5.582, -12.051, -12.988], [-5.502, -8.964, -12.947], [-2.463, -8.964, -12.947], [-5.555, -2.884, -12.898], [-2.517, -2.884, -12.898], [-3.916, -7.371, -12.265], [-0.878, -7.371, -12.265], [-1.021, -1.266, -12.252], [-4.059, -1.266, -12.252], [-0.975, -4.527, -12.142], [-4.013, -4.527, -12.142], [-4.077, -10.611, -12.024], [-1.039, -10.611, -12.024], [-3.597, -5.936, -10.74], [-0.559, -5.936, -10.74], [-4.188, -12.28, -10.696], [-1.15, -12.28, -10.696], [-5.661, -10.268, -10.494], [-2.623, -10.268, -10.494], [-2.337, -8.425, -10.514], [-5.375, -8.425, -10.514], [-6.013, -2.575, -10.38], [-2.975, -2.575, -10.38], [-1.578, -3.818, -10.102], [-4.617, -3.818, -10.102], [-5.767, -11.904, -9.523], [-2.728, -11.904, -9.523], [-1.879, -5.625, -9.431], [-4.917, -5.625, -9.431], [-4.921, -7.533, -8.839], [-1.883, -7.533, -8.839], [-2.911, -1.486, -8.784], [-5.949, -1.485, -8.784], [-1.413, -11.641, -8.122], [-4.452, -11.641, -8.122], [-0.22, -5.468, -8.088], [-3.258, -5.468, -8.088], [-4.488, -1.287, -7.424], [-1.449, -1.287, -7.424], [-0.141, -7.424, -7.418], [-3.18, -7.424, -7.418], [-3.109, -9.344, -7.193], [-0.071, -9.344, -7.193], [-4.578, -3.19, -7.107], [-1.54, -3.19, -7.107], [-4.623, -10.313, -6.828], [-1.585, -10.313, -6.828], [-3.063, -4.149, -6.783], [-0.025, -4.149, -6.783], [-4.655, -7.075, -6.266], [-2.995, -0.918, -6.254], [-1.616, -7.075, -6.266], [0.043, -0.918, -6.254], [-4.571, -10.739, -5.041], [-3.041, -4.642, -5.022], [-1.532, -10.739, -5.041], [-0.003, -4.642, -5.022], [-4.557, -7.505, -4.484], [-3.038, -1.377, -4.484], [-1.519, -7.505, -4.484], [0.0, -1.377, -4.484], [-4.557, -2.371, -4.196], [-3.038, -8.498, -4.196], [-1.519, -2.371, -4.196], [0.0, -8.498, -4.196], [-4.557, -4.28, -3.866], [-3.038, -10.408, -3.866], [-1.519, -4.28, -3.866], [0.0, -10.408, -3.866], [-4.557, -6.171, -3.178], [-3.038, -0.043, -3.178], [-1.519, -6.171, -3.178], [0.0, -0.043, -3.178], [-4.557, -10.242, -2.462], [-3.038, -4.115, -2.462], [-1.519, -10.242, -2.462], [0.0, -4.115, -2.462], [-4.557, -12.133, -1.775], [-3.038, -6.005, -1.775], [-1.519, -12.133, -1.775], [0.0, -6.005, -1.775], [-4.557, -1.787, -1.445], [-3.038, -7.915, -1.445], [-1.519, -1.787, -1.445], [0.0, -7.915, -1.445], [-4.557, -8.908, -1.156], [-3.038, -2.78, -1.156], [-1.519, -8.908, -1.156], [0.0, -2.78, -1.156], [-4.557, -5.652, -0.616], [-3.038, -11.78, -0.616], [-1.519, -5.652, -0.616], [0.0, -11.78, -0.616], [-4.557, -9.376, 0.616], [-3.038, -3.248, 0.616], [-1.519, -9.376, 0.616], [0.0, -3.248, 0.616], [-4.557, -6.119, 1.156], [-3.038, -12.247, 1.156], [-1.519, -6.119, 1.156], [0.0, -12.247, 1.156], [-4.557, -0.985, 1.445], [-3.038, -7.113, 1.445], [-1.519, -0.985, 1.445], [0.0, -7.113, 1.445], [-4.557, -2.894, 1.775], [-3.038, -9.022, 1.775], [-1.519, -2.894, 1.775], [0.0, -9.022, 1.775], [-4.557, -4.785, 2.462], [-3.038, -10.913, 2.462], [-1.519, -4.785, 2.462], [0.0, -10.913, 2.462], [-4.557, -8.857, 3.178], [-3.038, -2.729, 3.178], [-1.519, -8.857, 3.178], [0.0, -2.729, 3.178], [-4.557, -10.747, 3.866], [-3.038, -4.619, 3.866], [-1.519, -10.747, 3.866], [0.0, -4.619, 3.866], [-4.557, -0.401, 4.196], [-3.038, -6.529, 4.196], [-1.519, -0.401, 4.196], [0.0, -6.529, 4.196], [-4.557, -7.522, 4.484], [-3.038, -1.394, 4.484], [-1.519, -7.522, 4.484], [0.0, -1.394, 4.484], [-4.561, -4.275, 5.028], [-3.035, -10.403, 5.028], [-1.523, -4.275, 5.028], [0.003, -10.403, 5.028], [-4.608, -7.978, 6.256], [-2.987, -1.851, 6.256], [-1.57, -7.978, 6.256], [0.051, -1.85, 6.256], [-3.021, -10.872, 6.798], [-4.575, -4.744, 6.799], [-1.537, -4.744, 6.799], [0.017, -10.872, 6.799], [-1.498, -11.835, 7.141], [-4.537, -11.835, 7.141], [-6.097, -5.707, 7.142], [-3.059, -5.707, 7.142], [-0.08, -7.62, 7.425], [-1.439, -1.492, 7.425], [-3.118, -7.62, 7.425], [-4.477, -1.492, 7.425], [-0.104, -9.544, 8.101], [-3.142, -9.544, 8.101], [-1.416, -3.417, 8.102], [-4.454, -3.416, 8.102], [-2.873, -1.342, 8.794], [-5.911, -1.342, 8.793], [-1.685, -7.47, 8.794], [-4.724, -7.47, 8.794], [-2.782, -3.238, 9.468], [-5.821, -3.238, 9.468], [-1.775, -9.366, 9.467], [-4.813, -9.366, 9.467], [-1.461, -11.178, 10.139], [-4.499, -11.178, 10.139], [-0.059, -5.05, 10.142], [-3.098, -5.05, 10.142], [-5.841, -0.245, 10.378], [-2.803, -0.245, 10.378], [-4.797, -6.375, 10.38], [-1.758, -6.375, 10.38], [-0.377, -9.038, 10.715], [-3.416, -9.038, 10.715], [-4.18, -2.909, 10.715], [-1.142, -2.909, 10.715], [-3.772, -4.391, 12.122], [-0.734, -4.391, 12.122], [-3.823, -10.517, 12.122], [-0.785, -10.517, 12.122], [-0.845, -1.53, 12.249], [-3.883, -1.53, 12.249], [-0.674, -7.657, 12.25], [-3.712, -7.656, 12.25], [-2.231, -6.029, 12.895], [-5.269, -6.029, 12.895], [-5.363, -12.159, 12.894], [-2.325, -12.159, 12.894], [-5.26, -9.115, 13.013], [-2.222, -9.115, 13.012], [-2.335, -2.989, 13.013], [-5.373, -2.989, 13.013], [-0.724, -6.018, 13.77], [-3.762, -6.018, 13.77], [-3.833, -12.148, 13.768], [-0.795, -12.148, 13.768], [-3.843, -2.965, 13.846], [-0.805, -2.965, 13.846], [-0.714, -9.093, 13.846], [-3.752, -9.093, 13.846], [-5.284, -7.55, 14.686], [-2.246, -7.55, 14.686], [-2.308, -1.423, 14.683], [-5.347, -1.423, 14.683], [-2.267, -10.637, 14.677], [-5.305, -10.637, 14.677], [-5.328, -4.509, 14.68], [-2.289, -4.509, 14.68], [-0.748, -6.022, 15.524], [-0.775, -2.973, 15.558], [-0.77, -12.151, 15.521], [-0.744, -9.098, 15.558], [-3.787, -6.022, 15.524], [-3.813, -2.973, 15.558], [-3.808, -12.151, 15.521], [-3.782, -9.098, 15.558], [-5.31, -6.027, 16.39], [-5.33, -2.969, 16.4], [-5.324, -12.154, 16.382], [-5.304, -9.092, 16.4], [-2.272, -6.027, 16.39], [-2.291, -2.969, 16.4], [-2.285, -12.154, 16.382], [-2.266, -9.092, 16.4], [-3.801, -4.501, 17.266], [-3.805, -1.433, 17.259], [-3.794, -10.624, 17.263], [-3.79, -7.555, 17.263], [-0.763, -4.501, 17.266], [-0.767, -1.433, 17.259], [-0.756, -10.624, 17.263], [-0.752, -7.555, 17.263], [-5.318, -6.032, 18.116], [-5.32, -2.968, 18.118], [-5.317, -12.159, 18.104], [-5.314, -9.093, 18.118], [-2.279, -6.032, 18.116], [-2.282, -2.968, 18.118], [-2.279, -12.159, 18.104], [-2.276, -9.093, 18.118], [-3.8, -6.035, 18.971], [-3.8, -2.972, 18.97], [-3.796, -12.16, 18.955], [-3.796, -9.092, 18.97], [-0.762, -6.035, 18.971], [-0.762, -2.972, 18.97], [-0.758, -12.16, 18.955], [-0.758, -9.092, 18.97], [-2.287, -4.506, 19.828], [-2.273, -1.442, 19.81], [-2.275, -10.626, 19.808], [-2.284, -7.568, 19.827], [-5.325, -4.506, 19.828], [-5.311, -1.442, 19.81], [-5.313, -10.626, 19.808], [-5.322, -7.568, 19.827], [-3.81, -6.035, 20.695], [-3.796, -2.974, 20.691], [-3.786, -12.158, 20.669], [-3.801, -9.097, 20.694], [-0.771, -6.035, 20.695], [-0.757, -2.974, 20.691], [-0.748, -12.158, 20.669], [-0.762, -9.097, 20.694], [-2.294, -6.025, 21.546], [-2.274, -2.981, 21.552], [-2.265, -12.153, 21.508], [-2.284, -9.101, 21.556], [-5.332, -6.025, 21.546], [-5.312, -2.981, 21.552], [-5.304, -12.153, 21.508], [-5.322, -9.101, 21.556]]}}, {"contact_face": "(10-10)", "contact_strains_percent": [2.6, 0.9], "area_angstrom2": 74.5, "formula": "B80Ga64O96V48", "electron_barrier_eV": 0.22, "hole_barrier_eV": 3.97, "interface_energy_J_per_m2": 2.24, "k_mesh": [4, 2, 1], "largest_force_eV_per_angstrom": 0.059, "relaxation_settled": true, "thickest_mixed_layer_angstrom": 0.0, "contact_atoms": 128, "contact_atoms_over_3.6_angstrom_from_the_semiconductors": 92, "structure_from_the_learned_potential": {"lattice_angstrom": [[-6.077, 0.0, 0.0], [0.0, -12.256, 0.0], [-0.869, 4.522, 37.211]], "species": ["V", "V", "V", "V", "V", "V", "V", "V", "B", "B", "B", "B", "B", "B", "B", "B", "B", "B", "B", "B", "B", "B", "B", "B", "V", "V", "V", "V", "V", "V", "V", "V", "O", "O", "O", "O", "Ga", "Ga", "Ga", "Ga", "O", "O", "O", "O", "Ga", "Ga", "Ga", "Ga", "O", "O", "O", "O", "O", "O", "O", "O", "Ga", "Ga", "Ga", "Ga", "O", "O", "O", "O", "Ga", "Ga", "Ga", "Ga", "O", "O", "O", "O", "O", "O", "O", "O", "Ga", "Ga", "Ga", "Ga", "O", "O", "O", "O", "Ga", "Ga", "Ga", "Ga", "O", "O", "O", "O", "O", "O", "O", "O", "Ga", "Ga", "Ga", "Ga", "O", "O", "O", "O", "Ga", "Ga", "Ga", "Ga", "O", "O", "O", "O", "O", "O", "O", "O", "Ga", "Ga", "Ga", "Ga", "O", "O", "O", "O", "Ga", "Ga", "Ga", "Ga", "O", "O", "O", "O", "O", "O", "O", "O", "Ga", "Ga", "Ga", "Ga", "O", "O", "O", "O", "Ga", "Ga", "Ga", "Ga", "O", "O", "O", "O", "O", "O", "O", "O", "Ga", "Ga", "Ga", "Ga", "O", "O", "O", "O", "Ga", "Ga", "Ga", "Ga", "O", "O", "O", "O", "O", "O", "O", "O", "Ga", "Ga", "Ga", "Ga", "O", "O", "Ga", "Ga", "Ga", "Ga", "O", "O", "O", "O", "O", "O", "V", "V", "V", "V", "V", "V", "V", "V", "B", "B", "B", "B", "B", "B", "B", "B", "B", "B", "B", "B", "B", "B", "B", "B", "V", "V", "V", "V", "V", "V", "V", "V", "B", "B", "B", "B", "B", "B", "B", "B", "B", "B", "B", "B", "B", "B", "B", "B", "V", "V", "V", "V", "V", "V", "V", "V", "B", "B", "B", "B", "B", "B", "B", "B", "B", "B", "B", "B", "B", "B", "B", "B", "V", "V", "V", "V", "V", "V", "V", "V", "B", "B", "B", "B", "B", "B", "B", "B", "B", "B", "B", "B", "B", "B", "B", "B"], "cartesian_positions_angstrom": [[-4.574, -5.996, -14.872], [-1.536, -5.996, -14.872], [-1.535, -12.123, -14.838], [-4.574, -12.123, -14.838], [-4.574, -9.065, -14.843], [-1.535, -9.065, -14.843], [-4.574, -2.934, -14.792], [-1.535, -2.934, -14.792], [-3.053, -7.555, -13.966], [-0.015, -7.555, -13.966], [-0.015, -10.57, -13.936], [-3.054, -10.57, -13.936], [-3.054, -4.444, -13.916], [-0.016, -4.444, -13.916], [-3.053, -1.427, -13.897], [-0.014, -1.427, -13.897], [-3.055, -6.004, -13.195], [-0.017, -6.004, -13.195], [-0.014, -12.112, -13.138], [-3.052, -12.112, -13.138], [-0.014, -9.064, -13.03], [-3.053, -9.064, -13.03], [-3.053, -2.948, -12.973], [-0.014, -2.948, -12.973], [-4.574, -7.451, -12.398], [-1.535, -7.451, -12.398], [-4.572, -10.7, -12.346], [-1.534, -10.7, -12.346], [-1.532, -1.245, -12.304], [-4.571, -1.245, -12.304], [-4.574, -4.63, -12.278], [-1.536, -4.63, -12.278], [-4.585, -6.111, -11.027], [-1.547, -6.111, -11.027], [-4.566, -12.002, -10.802], [-1.528, -12.002, -10.802], [-3.045, -2.554, -10.471], [-0.007, -2.554, -10.471], [-4.555, -8.813, -10.219], [-1.517, -8.813, -10.219], [-4.563, -3.785, -10.222], [-1.525, -3.785, -10.222], [-3.038, -9.889, -9.787], [-6.077, -9.889, -9.787], [-0.007, -11.778, -9.52], [-3.046, -11.778, -9.52], [-4.557, -5.574, -9.291], [-1.519, -5.575, -9.291], [-3.042, -1.433, -8.897], [-0.005, -1.433, -8.897], [-4.555, -7.539, -8.745], [-1.517, -7.539, -8.744], [-3.038, -5.42, -8.169], [-6.076, -5.42, -8.169], [-1.522, -11.658, -8.135], [-4.56, -11.657, -8.135], [-4.56, -1.284, -7.484], [-1.521, -1.285, -7.483], [-3.038, -7.49, -7.386], [-6.076, -7.49, -7.386], [-1.52, -3.217, -7.264], [-4.559, -3.216, -7.264], [-0.001, -9.358, -7.064], [-3.039, -9.358, -7.064], [-1.52, -10.357, -6.791], [-4.558, -10.356, -6.791], [-0.001, -4.094, -6.773], [-3.04, -4.094, -6.773], [-4.558, -7.006, -6.265], [-3.04, -0.998, -6.3], [-1.519, -7.007, -6.265], [-0.001, -0.998, -6.3], [-4.558, -10.81, -5.03], [-3.039, -4.627, -5.052], [-1.52, -10.81, -5.03], [-0.001, -4.627, -5.052], [-4.557, -7.505, -4.484], [-3.038, -1.377, -4.484], [-1.519, -7.505, -4.484], [0.0, -1.377, -4.484], [-4.557, -2.371, -4.196], [-3.038, -8.498, -4.196], [-1.519, -2.371, -4.196], [0.0, -8.498, -4.196], [-4.557, -4.28, -3.866], [-3.038, -10.408, -3.866], [-1.519, -4.28, -3.866], [0.0, -10.408, -3.866], [-4.557, -6.171, -3.178], [-3.038, -0.043, -3.178], [-1.519, -6.171, -3.178], [0.0, -0.043, -3.178], [-4.557, -10.242, -2.462], [-3.038, -4.115, -2.462], [-1.519, -10.242, -2.462], [0.0, -4.115, -2.462], [-4.557, -12.133, -1.775], [-3.038, -6.005, -1.775], [-1.519, -12.133, -1.775], [0.0, -6.005, -1.775], [-4.557, -1.787, -1.445], [-3.038, -7.915, -1.445], [-1.519, -1.787, -1.445], [0.0, -7.915, -1.445], [-4.557, -8.908, -1.156], [-3.038, -2.78, -1.156], [-1.519, -8.908, -1.156], [0.0, -2.78, -1.156], [-4.557, -5.652, -0.616], [-3.038, -11.78, -0.616], [-1.519, -5.652, -0.616], [0.0, -11.78, -0.616], [-4.557, -9.376, 0.616], [-3.038, -3.248, 0.616], [-1.519, -9.376, 0.616], [0.0, -3.248, 0.616], [-4.557, -6.119, 1.156], [-3.038, -12.247, 1.156], [-1.519, -6.119, 1.156], [0.0, -12.247, 1.156], [-4.557, -0.985, 1.445], [-3.038, -7.113, 1.445], [-1.519, -0.985, 1.445], [0.0, -7.113, 1.445], [-4.557, -2.894, 1.775], [-3.038, -9.022, 1.775], [-1.519, -2.894, 1.775], [0.0, -9.022, 1.775], [-4.557, -4.785, 2.462], [-3.038, -10.913, 2.462], [-1.519, -4.785, 2.462], [0.0, -10.913, 2.462], [-4.557, -8.857, 3.178], [-3.038, -2.729, 3.178], [-1.519, -8.857, 3.178], [0.0, -2.729, 3.178], [-4.557, -10.747, 3.866], [-3.038, -4.619, 3.866], [-1.519, -10.747, 3.866], [0.0, -4.619, 3.866], [-4.557, -0.401, 4.196], [-3.038, -6.529, 4.196], [-1.519, -0.401, 4.196], [0.0, -6.529, 4.196], [-4.557, -7.522, 4.484], [-3.038, -1.394, 4.484], [-1.519, -7.522, 4.484], [0.0, -1.394, 4.484], [-4.556, -4.24, 5.038], [-3.042, -10.404, 5.061], [-1.518, -4.24, 5.038], [-0.004, -10.404, 5.061], [-4.501, -7.976, 6.273], [-3.089, -1.812, 6.288], [-1.462, -7.976, 6.273], [-0.051, -1.812, 6.288], [-1.526, -4.755, 6.774], [-4.564, -4.755, 6.774], [-3.052, -10.847, 6.824], [-0.014, -10.847, 6.824], [-3.04, -5.698, 7.154], [-0.002, -5.699, 7.154], [-1.539, -11.796, 7.256], [-4.577, -11.795, 7.256], [-1.599, -1.458, 7.414], [-4.638, -1.458, 7.414], [-5.994, -7.603, 7.417], [-2.956, -7.603, 7.417], [-1.679, -3.431, 8.106], [-4.717, -3.431, 8.107], [-2.883, -9.518, 8.143], [-5.921, -9.518, 8.143], [-4.398, -7.427, 8.812], [-1.361, -7.427, 8.812], [-3.342, -1.371, 8.861], [-0.303, -1.371, 8.861], [-0.246, -3.297, 9.392], [-3.284, -3.297, 9.392], [-4.222, -9.279, 9.507], [-1.184, -9.279, 9.507], [-3.036, -5.119, 10.059], [0.002, -5.119, 10.059], [-4.469, -6.306, 10.348], [-1.43, -6.306, 10.348], [-3.798, -0.508, 10.513], [-0.76, -0.508, 10.513], [-4.084, -10.922, 10.519], [-1.046, -10.922, 10.52], [-2.613, -8.917, 10.717], [-5.651, -8.917, 10.717], [-5.091, -2.994, 10.779], [-2.052, -2.994, 10.779], [-2.482, -10.544, 12.041], [-5.52, -10.544, 12.041], [-5.441, -4.405, 12.162], [-2.403, -4.405, 12.162], [-5.358, -1.583, 12.248], [-2.32, -1.583, 12.248], [-2.465, -7.676, 12.24], [-5.504, -7.676, 12.24], [-3.935, -6.057, 12.883], [-0.897, -6.057, 12.883], [-0.869, 0.043, 12.948], [-3.907, 0.043, 12.948], [-0.956, -9.132, 13.001], [-3.994, -9.132, 13.001], [-0.827, -3.014, 13.04], [-3.866, -3.014, 13.04], [-0.92, -10.684, 13.766], [-3.958, -10.684, 13.766], [-3.918, -4.559, 13.797], [-0.88, -4.559, 13.797], [-3.959, -7.578, 13.8], [-0.92, -7.578, 13.8], [-3.882, -1.464, 13.83], [-0.844, -1.464, 13.83], [-2.4, -12.189, 14.686], [-5.438, -12.189, 14.686], [-2.409, -6.063, 14.686], [-5.447, -6.063, 14.686], [-2.44, -9.157, 14.686], [-5.478, -9.157, 14.686], [-5.418, -3.019, 14.736], [-2.38, -3.019, 14.736], [-3.912, -1.472, 15.563], [-0.873, -1.472, 15.563], [-3.916, -4.548, 15.551], [-0.878, -4.548, 15.551], [-3.94, -7.599, 15.542], [-0.902, -7.599, 15.542], [-3.936, -10.67, 15.53], [-0.898, -10.67, 15.53], [-3.912, -3.01, 16.403], [-0.874, -3.01, 16.403], [-3.927, -6.076, 16.393], [-0.889, -6.076, 16.393], [-3.94, -9.137, 16.387], [-0.902, -9.137, 16.387], [-3.923, -12.192, 16.394], [-0.884, -12.192, 16.394], [-2.401, -4.545, 17.254], [-5.439, -4.545, 17.254], [-2.413, -7.607, 17.252], [-5.451, -7.607, 17.252], [-2.411, -10.665, 17.251], [-5.449, -10.665, 17.251], [-2.399, -1.469, 17.259], [-5.438, -1.469, 17.259], [-3.92, -3.008, 18.118], [-0.882, -3.008, 18.118], [-3.926, -6.077, 18.115], [-0.888, -6.077, 18.115], [-3.93, -9.138, 18.114], [-0.892, -9.138, 18.114], [-3.924, -12.192, 18.117], [-0.886, -12.192, 18.117], [-3.923, -4.544, 18.956], [-0.884, -4.544, 18.956], [-3.928, -7.608, 18.964], [-0.89, -7.608, 18.964], [-3.927, -10.664, 18.967], [-0.889, -10.664, 18.967], [-3.922, -1.47, 18.959], [-0.884, -1.47, 18.959], [-2.406, -6.075, 19.822], [-5.444, -6.075, 19.822], [-2.407, -9.139, 19.829], [-5.446, -9.139, 19.829], [-2.405, -12.193, 19.826], [-5.443, -12.193, 19.826], [-2.403, -3.01, 19.814], [-5.442, -3.01, 19.814], [-3.924, -4.545, 20.672], [-0.886, -4.545, 20.672], [-3.925, -7.611, 20.69], [-0.887, -7.611, 20.69], [-3.925, -10.663, 20.696], [-0.887, -10.663, 20.696], [-3.924, -1.47, 20.674], [-0.885, -1.47, 20.674], [-3.924, -6.07, 21.526], [-0.886, -6.07, 21.526], [-3.924, -9.143, 21.555], [-0.886, -9.143, 21.555], [-3.924, -12.187, 21.537], [-0.886, -12.187, 21.537], [-3.923, -3.015, 21.509], [-0.885, -3.015, 21.509]]}, "structure_relaxed_in_r2scan": {"lattice_angstrom": [[-6.077, 0.0, 0.0], [0.0, -12.256, 0.0], [-0.867, 4.555, 37.269]], "species": ["V", "V", "V", "V", "V", "V", "V", "V", "B", "B", "B", "B", "B", "B", "B", "B", "B", "B", "B", "B", "B", "B", "B", "B", "V", "V", "V", "V", "V", "V", "V", "V", "O", "O", "O", "O", "Ga", "Ga", "Ga", "Ga", "O", "O", "O", "O", "Ga", "Ga", "Ga", "Ga", "O", "O", "O", "O", "O", "O", "O", "O", "Ga", "Ga", "Ga", "Ga", "O", "O", "O", "O", "Ga", "Ga", "Ga", "Ga", "O", "O", "O", "O", "O", "O", "O", "O", "Ga", "Ga", "Ga", "Ga", "O", "O", "O", "O", "Ga", "Ga", "Ga", "Ga", "O", "O", "O", "O", "O", "O", "O", "O", "Ga", "Ga", "Ga", "Ga", "O", "O", "O", "O", "Ga", "Ga", "Ga", "Ga", "O", "O", "O", "O", "O", "O", "O", "O", "Ga", "Ga", "Ga", "Ga", "O", "O", "O", "O", "Ga", "Ga", "Ga", "Ga", "O", "O", "O", "O", "O", "O", "O", "O", "Ga", "Ga", "Ga", "Ga", "O", "O", "O", "O", "Ga", "Ga", "Ga", "Ga", "O", "O", "O", "O", "O", "O", "O", "O", "Ga", "Ga", "Ga", "Ga", "O", "O", "O", "O", "Ga", "Ga", "Ga", "Ga", "O", "O", "O", "O", "O", "O", "O", "O", "Ga", "Ga", "Ga", "Ga", "O", "O", "Ga", "Ga", "Ga", "Ga", "O", "O", "O", "O", "O", "O", "V", "V", "V", "V", "V", "V", "V", "V", "B", "B", "B", "B", "B", "B", "B", "B", "B", "B", "B", "B", "B", "B", "B", "B", "V", "V", "V", "V", "V", "V", "V", "V", "B", "B", "B", "B", "B", "B", "B", "B", "B", "B", "B", "B", "B", "B", "B", "B", "V", "V", "V", "V", "V", "V", "V", "V", "B", "B", "B", "B", "B", "B", "B", "B", "B", "B", "B", "B", "B", "B", "B", "B", "V", "V", "V", "V", "V", "V", "V", "V", "B", "B", "B", "B", "B", "B", "B", "B", "B", "B", "B", "B", "B", "B", "B", "B"], "cartesian_positions_angstrom": [[-4.572, -6.025, -14.908], [-1.533, -6.025, -14.908], [-1.53, -12.147, -14.871], [-4.568, -12.147, -14.871], [-4.57, -9.077, -14.876], [-1.532, -9.077, -14.876], [-4.57, -2.952, -14.83], [-1.531, -2.952, -14.83], [-3.052, -7.587, -13.998], [-0.014, -7.587, -13.998], [-0.012, -10.601, -13.987], [-3.05, -10.601, -13.987], [-3.05, -4.469, -13.938], [-0.012, -4.469, -13.938], [-3.051, -1.44, -13.937], [-0.013, -1.44, -13.937], [-3.054, -6.035, -13.236], [-0.016, -6.035, -13.236], [-0.012, -12.128, -13.162], [-3.05, -12.128, -13.162], [-0.014, -9.097, -13.103], [-3.052, -9.097, -13.103], [-3.05, -2.964, -13.043], [-0.012, -2.964, -13.043], [-4.573, -7.477, -12.409], [-1.534, -7.477, -12.408], [-4.569, -10.714, -12.41], [-1.531, -10.714, -12.41], [-1.531, -1.25, -12.349], [-4.569, -1.25, -12.349], [-4.571, -4.715, -12.284], [-1.533, -4.715, -12.284], [-4.589, -6.127, -11.004], [-1.551, -6.127, -11.004], [-4.565, -11.955, -10.768], [-1.526, -11.955, -10.768], [-3.04, -2.528, -10.484], [-0.002, -2.528, -10.484], [-4.56, -8.841, -10.214], [-1.522, -8.841, -10.214], [-4.556, -3.793, -10.22], [-1.518, -3.793, -10.22], [-3.041, -9.847, -9.67], [-6.08, -9.847, -9.67], [-0.006, -11.745, -9.53], [-3.044, -11.745, -9.53], [-4.556, -5.557, -9.283], [-1.518, -5.558, -9.283], [-3.041, -1.415, -8.867], [-0.003, -1.415, -8.867], [-4.556, -7.521, -8.715], [-1.517, -7.522, -8.715], [-3.038, -5.404, -8.15], [-6.076, -5.404, -8.15], [-1.521, -11.642, -8.097], [-4.56, -11.642, -8.097], [-4.559, -1.259, -7.495], [-1.521, -1.259, -7.495], [-3.038, -7.475, -7.395], [-6.076, -7.475, -7.395], [-1.52, -3.196, -7.212], [-4.558, -3.196, -7.213], [0.0, -9.324, -6.972], [-3.038, -9.324, -6.972], [-1.519, -10.337, -6.79], [-4.557, -10.336, -6.79], [-0.001, -4.085, -6.773], [-3.039, -4.085, -6.773], [-4.557, -6.986, -6.242], [-3.039, -0.99, -6.278], [-1.519, -6.986, -6.242], [-0.002, -0.99, -6.278], [-4.557, -10.795, -5.008], [-3.038, -4.61, -5.034], [-1.519, -10.795, -5.008], [-0.0, -4.61, -5.034], [-4.557, -7.505, -4.484], [-3.038, -1.377, -4.484], [-1.519, -7.505, -4.484], [0.0, -1.377, -4.484], [-4.557, -2.371, -4.196], [-3.038, -8.498, -4.196], [-1.519, -2.371, -4.196], [0.0, -8.498, -4.196], [-4.557, -4.28, -3.866], [-3.038, -10.408, -3.866], [-1.519, -4.28, -3.866], [0.0, -10.408, -3.866], [-4.557, -6.171, -3.178], [-3.038, -0.043, -3.178], [-1.519, -6.171, -3.178], [0.0, -0.043, -3.178], [-4.557, -10.242, -2.462], [-3.038, -4.115, -2.462], [-1.519, -10.242, -2.462], [0.0, -4.115, -2.462], [-4.557, -12.133, -1.775], [-3.038, -6.005, -1.775], [-1.519, -12.133, -1.775], [0.0, -6.005, -1.775], [-4.557, -1.787, -1.445], [-3.038, -7.915, -1.445], [-1.519, -1.787, -1.445], [0.0, -7.915, -1.445], [-4.557, -8.908, -1.156], [-3.038, -2.78, -1.156], [-1.519, -8.908, -1.156], [0.0, -2.78, -1.156], [-4.557, -5.652, -0.616], [-3.038, -11.78, -0.616], [-1.519, -5.652, -0.616], [0.0, -11.78, -0.616], [-4.557, -9.376, 0.616], [-3.038, -3.248, 0.616], [-1.519, -9.376, 0.616], [0.0, -3.248, 0.616], [-4.557, -6.119, 1.156], [-3.038, -12.247, 1.156], [-1.519, -6.119, 1.156], [0.0, -12.247, 1.156], [-4.557, -0.985, 1.445], [-3.038, -7.113, 1.445], [-1.519, -0.985, 1.445], [0.0, -7.113, 1.445], [-4.557, -2.894, 1.775], [-3.038, -9.022, 1.775], [-1.519, -2.894, 1.775], [0.0, -9.022, 1.775], [-4.557, -4.785, 2.462], [-3.038, -10.913, 2.462], [-1.519, -4.785, 2.462], [0.0, -10.913, 2.462], [-4.557, -8.857, 3.178], [-3.038, -2.729, 3.178], [-1.519, -8.857, 3.178], [0.0, -2.729, 3.178], [-4.557, -10.747, 3.866], [-3.038, -4.619, 3.866], [-1.519, -10.747, 3.866], [0.0, -4.619, 3.866], [-4.557, -0.401, 4.196], [-3.038, -6.529, 4.196], [-1.519, -0.401, 4.196], [0.0, -6.529, 4.196], [-4.557, -7.522, 4.484], [-3.038, -1.394, 4.484], [-1.519, -7.522, 4.484], [0.0, -1.394, 4.484], [-4.555, -4.264, 5.018], [-3.047, -10.422, 5.037], [-1.517, -4.264, 5.018], [-0.009, -10.422, 5.037], [-4.49, -7.997, 6.244], [-3.118, -1.841, 6.26], [-1.452, -7.996, 6.244], [-0.079, -1.84, 6.261], [-1.512, -4.764, 6.779], [-4.55, -4.764, 6.779], [-3.083, -10.868, 6.823], [-0.045, -10.868, 6.823], [-3.027, -5.727, 7.094], [0.012, -5.727, 7.094], [-1.569, -11.834, 7.186], [-4.607, -11.834, 7.186], [-1.643, -1.5, 7.429], [-4.681, -1.5, 7.43], [-5.976, -7.63, 7.414], [-2.938, -7.63, 7.414], [-1.69, -3.455, 8.086], [-4.728, -3.456, 8.086], [-2.898, -9.534, 8.104], [-5.936, -9.534, 8.104], [-4.386, -7.431, 8.771], [-1.347, -7.431, 8.771], [-3.343, -1.388, 8.827], [-0.306, -1.388, 8.826], [-0.315, -3.293, 9.444], [-3.354, -3.293, 9.444], [-4.172, -9.269, 9.522], [-1.134, -9.268, 9.522], [-3.031, -5.12, 10.116], [0.007, -5.12, 10.116], [-4.447, -6.346, 10.366], [-1.408, -6.346, 10.366], [-3.769, -0.495, 10.523], [-0.731, -0.495, 10.523], [-4.059, -10.899, 10.521], [-1.02, -10.899, 10.521], [-2.594, -8.895, 10.677], [-5.632, -8.895, 10.676], [-5.012, -3.004, 10.708], [-1.974, -3.004, 10.708], [-2.475, -10.51, 12.025], [-5.513, -10.51, 12.025], [-5.436, -4.376, 12.148], [-2.398, -4.376, 12.148], [-5.341, -1.579, 12.263], [-2.303, -1.579, 12.263], [-2.448, -7.67, 12.261], [-5.486, -7.67, 12.261], [-3.938, -6.052, 12.914], [-0.9, -6.052, 12.914], [-0.841, 0.045, 12.952], [-3.879, 0.045, 12.952], [-0.942, -9.122, 12.991], [-3.98, -9.122, 12.991], [-0.806, -3.008, 13.038], [-3.844, -3.008, 13.038], [-0.909, -10.674, 13.761], [-3.947, -10.674, 13.761], [-3.912, -4.549, 13.789], [-0.874, -4.549, 13.789], [-3.948, -7.566, 13.812], [-0.91, -7.566, 13.812], [-3.865, -1.459, 13.83], [-0.827, -1.459, 13.83], [-2.385, -12.187, 14.69], [-5.424, -12.187, 14.69], [-2.414, -6.053, 14.693], [-5.452, -6.053, 14.693], [-2.433, -9.132, 14.67], [-5.471, -9.132, 14.67], [-5.4, -2.998, 14.736], [-2.362, -2.998, 14.736], [-3.902, -1.464, 15.566], [-0.863, -1.464, 15.566], [-3.91, -4.531, 15.551], [-0.872, -4.531, 15.551], [-3.929, -7.589, 15.551], [-0.89, -7.589, 15.551], [-3.924, -10.657, 15.529], [-0.885, -10.657, 15.529], [-3.899, -3.001, 16.41], [-0.861, -3.001, 16.41], [-3.922, -6.061, 16.402], [-0.884, -6.061, 16.402], [-3.93, -9.131, 16.393], [-0.891, -9.131, 16.393], [-3.91, -12.18, 16.4], [-0.872, -12.18, 16.4], [-2.389, -4.534, 17.264], [-5.427, -4.534, 17.264], [-2.406, -7.591, 17.267], [-5.444, -7.591, 17.267], [-2.397, -10.661, 17.265], [-5.436, -10.661, 17.265], [-2.391, -1.457, 17.263], [-5.429, -1.457, 17.263], [-3.912, -2.997, 18.125], [-0.874, -2.997, 18.125], [-3.92, -6.066, 18.121], [-0.882, -6.066, 18.121], [-3.922, -9.129, 18.121], [-0.884, -9.129, 18.121], [-3.916, -12.183, 18.124], [-0.877, -12.183, 18.124], [-3.916, -4.533, 18.972], [-0.878, -4.533, 18.972], [-3.92, -7.6, 18.975], [-0.882, -7.6, 18.975], [-3.919, -10.656, 18.982], [-0.88, -10.656, 18.982], [-3.913, -1.46, 18.974], [-0.875, -1.46, 18.974], [-2.401, -6.068, 19.831], [-5.439, -6.068, 19.831], [-2.4, -9.129, 19.845], [-5.439, -9.129, 19.845], [-2.4, -12.187, 19.852], [-5.438, -12.187, 19.852], [-2.399, -2.994, 19.831], [-5.437, -2.994, 19.831], [-3.918, -4.535, 20.685], [-0.88, -4.535, 20.685], [-3.918, -7.599, 20.699], [-0.879, -7.599, 20.699], [-3.919, -10.655, 20.711], [-0.88, -10.655, 20.711], [-3.918, -1.461, 20.692], [-0.88, -1.461, 20.692], [-3.918, -6.064, 21.539], [-0.88, -6.064, 21.539], [-3.918, -9.128, 21.571], [-0.88, -9.128, 21.571], [-3.918, -12.182, 21.564], [-0.88, -12.182, 21.564], [-3.918, -3.005, 21.53], [-0.88, -3.005, 21.53]]}}, {"contact_face": "(10-10)", "contact_strains_percent": [5.0, -1.4], "area_angstrom2": 74.5, "formula": "B80Ga64O96V48", "electron_barrier_eV": 0.42, "hole_barrier_eV": 3.76, "interface_energy_J_per_m2": 2.05, "k_mesh": [4, 2, 1], "largest_force_eV_per_angstrom": 0.064, "relaxation_settled": true, "thickest_mixed_layer_angstrom": 0.0, "contact_atoms": 128, "contact_atoms_over_3.6_angstrom_from_the_semiconductors": 88, "structure_from_the_learned_potential": {"lattice_angstrom": [[-1.519, 6.128, 0.0], [-12.153, 0.0, 0.0], [-1.683, 0.486, 37.204]], "species": ["V", "V", "V", "V", "V", "V", "V", "V", "B", "B", "B", "B", "B", "B", "B", "B", "B", "B", "B", "B", "B", "B", "B", "B", "V", "V", "V", "V", "V", "V", "V", "V", "O", "O", "O", "O", "Ga", "Ga", "Ga", "Ga", "O", "O", "O", "O", "Ga", "Ga", "Ga", "Ga", "O", "O", "O", "O", "O", "O", "O", "O", "Ga", "Ga", "Ga", "Ga", "O", "O", "O", "O", "Ga", "Ga", "Ga", "Ga", "O", "O", "O", "O", "O", "O", "O", "O", "Ga", "Ga", "Ga", "Ga", "O", "O", "O", "O", "Ga", "Ga", "Ga", "Ga", "O", "O", "O", "O", "O", "O", "O", "O", "Ga", "Ga", "Ga", "Ga", "O", "O", "O", "O", "Ga", "Ga", "Ga", "Ga", "O", "O", "O", "O", "O", "O", "O", "O", "Ga", "Ga", "Ga", "Ga", "O", "O", "O", "O", "Ga", "Ga", "Ga", "Ga", "O", "O", "O", "O", "O", "O", "O", "O", "Ga", "Ga", "Ga", "Ga", "O", "O", "O", "O", "Ga", "Ga", "Ga", "Ga", "O", "O", "O", "O", "O", "O", "O", "O", "Ga", "Ga", "Ga", "Ga", "O", "O", "O", "O", "Ga", "Ga", "Ga", "Ga", "O", "O", "O", "O", "O", "O", "O", "O", "Ga", "Ga", "Ga", "Ga", "O", "O", "O", "O", "Ga", "Ga", "Ga", "Ga", "O", "O", "O", "O", "V", "V", "V", "V", "V", "V", "V", "V", "B", "B", "B", "B", "B", "B", "B", "B", "B", "B", "B", "B", "B", "B", "B", "B", "V", "V", "V", "V", "V", "V", "V", "V", "B", "B", "B", "B", "B", "B", "B", "B", "B", "B", "B", "B", "B", "B", "B", "B", "V", "V", "V", "V", "V", "V", "V", "V", "B", "B", "B", "B", "B", "B", "B", "B", "B", "B", "B", "B", "B", "B", "B", "B", "V", "V", "V", "V", "V", "V", "V", "V", "B", "B", "B", "B", "B", "B", "B", "B", "B", "B", "B", "B", "B", "B", "B", "B"], "cartesian_positions_angstrom": [[-6.427, 0.096, -14.791], [-3.571, 0.876, -14.766], [-7.188, 3.167, -14.769], [-10.793, 5.443, -14.748], [-4.335, 3.93, -14.747], [-10.035, 2.387, -14.733], [-0.727, 1.63, -14.725], [-1.484, 4.676, -14.715], [-3.305, 5.856, -13.904], [-8.21, 1.261, -13.909], [-6.167, 5.074, -13.912], [-11.056, 0.462, -13.896], [-5.37, 2.016, -13.894], [-9.022, 4.287, -13.835], [-2.531, 2.793, -13.811], [-11.831, 3.512, -13.774], [-0.348, 0.11, -13.055], [-4.748, 5.472, -13.045], [-9.616, 0.864, -13.036], [-6.788, 1.631, -12.995], [-7.586, 4.722, -12.988], [-3.956, 2.384, -12.954], [-1.116, 3.126, -12.886], [-10.434, 3.913, -12.795], [-5.794, 3.542, -12.388], [-8.594, 2.751, -12.338], [-4.955, 0.456, -12.34], [-9.325, 5.904, -12.318], [-12.252, 5.153, -12.27], [-2.971, 4.494, -12.252], [-2.15, 1.163, -12.227], [-11.448, 1.84, -12.221], [-10.761, 0.302, -10.762], [-1.623, -0.031, -10.749], [-4.645, 0.161, -10.604], [-7.644, 0.096, -10.563], [-10.576, 3.624, -10.405], [-1.42, 3.516, -10.387], [-4.346, 3.376, -10.25], [-7.355, 3.501, -10.236], [-9.044, 2.469, -10.175], [-12.061, 2.357, -10.173], [-2.82, 2.179, -10.104], [-5.924, 2.377, -9.75], [-12.213, 0.439, -9.496], [-9.188, 0.578, -9.491], [-3.048, 0.375, -9.414], [-6.098, 0.511, -9.353], [-10.659, 4.732, -8.915], [-1.493, 4.676, -8.849], [-7.58, 4.7, -8.818], [-4.518, 4.64, -8.791], [-10.635, 0.659, -8.161], [-1.482, 0.611, -8.141], [-7.635, 0.654, -8.093], [-4.527, 0.597, -8.064], [-12.163, 4.827, -7.462], [-9.124, 4.846, -7.435], [-3.025, 4.806, -7.417], [-6.063, 4.816, -7.387], [-9.122, 2.929, -7.221], [-3.032, 2.893, -7.199], [-12.157, 2.912, -7.223], [-6.075, 2.927, -7.078], [-1.51, 1.945, -6.808], [-10.639, 1.972, -6.808], [-4.551, 1.952, -6.772], [-7.611, 1.981, -6.769], [-1.51, 5.186, -6.285], [-10.65, 5.168, -6.301], [-7.608, 5.194, -6.276], [-4.534, 5.199, -6.266], [-10.633, 1.492, -5.056], [-7.607, 1.472, -5.031], [-4.554, 1.468, -5.026], [-1.515, 1.488, -5.05], [-1.519, 4.751, -4.484], [-10.634, 4.751, -4.484], [-7.596, 4.751, -4.484], [-4.557, 4.751, -4.484], [-12.153, 3.757, -4.196], [-9.115, 3.757, -4.196], [-6.076, 3.757, -4.196], [-3.038, 3.757, -4.196], [-12.153, 1.848, -3.866], [-9.115, 1.848, -3.866], [-6.076, 1.848, -3.866], [-3.038, 1.848, -3.866], [-1.519, 6.085, -3.178], [-10.634, 6.085, -3.178], [-7.596, 6.085, -3.178], [-4.557, 6.085, -3.178], [-10.634, 2.013, -2.462], [-7.596, 2.013, -2.462], [-4.557, 2.013, -2.462], [-1.519, 2.013, -2.462], [-10.634, 0.123, -1.775], [-7.596, 0.123, -1.775], [-4.557, 0.123, -1.775], [-1.519, 0.123, -1.775], [-12.153, 4.341, -1.445], [-9.115, 4.341, -1.445], [-6.076, 4.341, -1.445], [-3.038, 4.341, -1.445], [-10.634, 3.348, -1.156], [-7.596, 3.348, -1.156], [-4.557, 3.348, -1.156], [-1.519, 3.348, -1.156], [-12.153, 0.476, -0.616], [-9.115, 0.476, -0.616], [-6.076, 0.476, -0.616], [-3.038, 0.476, -0.616], [-10.634, 2.88, 0.616], [-7.596, 2.88, 0.616], [-4.557, 2.88, 0.616], [-1.519, 2.88, 0.616], [-12.153, 0.008, 1.156], [-9.115, 0.008, 1.156], [-6.076, 0.008, 1.156], [-3.038, 0.008, 1.156], [-12.153, 5.143, 1.445], [-9.115, 5.143, 1.445], [-6.076, 5.143, 1.445], [-3.038, 5.143, 1.445], [-12.153, 3.233, 1.775], [-9.115, 3.233, 1.775], [-6.076, 3.233, 1.775], [-3.038, 3.233, 1.775], [-12.153, 1.343, 2.462], [-9.115, 1.343, 2.462], [-6.076, 1.343, 2.462], [-3.038, 1.343, 2.462], [-10.634, 3.399, 3.178], [-7.596, 3.399, 3.178], [-4.557, 3.399, 3.178], [-1.519, 3.399, 3.178], [-10.634, 1.509, 3.866], [-7.596, 1.509, 3.866], [-4.557, 1.509, 3.866], [-1.519, 1.509, 3.866], [-12.153, 5.727, 4.196], [-9.115, 5.727, 4.196], [-6.076, 5.727, 4.196], [-3.038, 5.727, 4.196], [-10.634, 4.734, 4.484], [-7.596, 4.734, 4.484], [-4.557, 4.734, 4.484], [-1.519, 4.734, 4.484], [-12.157, 1.889, 5.026], [-9.103, 1.885, 5.031], [-6.078, 1.865, 5.057], [-3.043, 1.87, 5.051], [-10.621, 4.291, 6.276], [-7.58, 4.319, 6.301], [-4.567, 4.299, 6.286], [-1.544, 4.286, 6.266], [-9.099, 1.376, 6.768], [-12.16, 1.406, 6.772], [-6.071, 1.385, 6.809], [-3.047, 1.413, 6.809], [-10.636, 0.428, 7.07], [-1.525, 0.464, 7.198], [-4.553, 0.444, 7.223], [-7.588, 0.428, 7.222], [-12.168, 4.669, 7.386], [-3.052, 4.679, 7.417], [-9.107, 4.639, 7.435], [-6.067, 4.658, 7.462], [-12.187, 2.762, 8.061], [-9.075, 2.704, 8.09], [-3.076, 2.748, 8.141], [-6.076, 2.698, 8.162], [-1.561, 4.846, 8.792], [-10.653, 4.786, 8.816], [-4.585, 4.808, 8.85], [-7.571, 4.755, 8.913], [-10.613, 2.849, 9.35], [-1.51, 2.983, 9.417], [-7.525, 2.779, 9.491], [-4.497, 2.916, 9.497], [-10.781, 0.982, 9.731], [-1.737, 1.174, 10.103], [-4.65, 1.0, 10.174], [-7.669, 0.884, 10.182], [-10.879, 5.984, 10.234], [-1.721, 6.115, 10.245], [-4.659, 5.967, 10.38], [-7.654, 5.859, 10.405], [-9.064, 3.263, 10.561], [-12.062, 3.186, 10.604], [-2.931, 3.388, 10.75], [-5.949, 3.052, 10.764], [-5.266, 1.516, 12.223], [-2.408, 2.187, 12.23], [-3.11, 4.997, 12.254], [-5.98, 4.334, 12.27], [-8.907, 3.582, 12.32], [-11.759, 2.899, 12.345], [-8.123, 0.606, 12.341], [-12.438, 5.942, 12.393], [-7.802, 5.572, 12.797], [-3.446, 0.228, 12.893], [-0.606, 0.972, 12.959], [-10.648, 4.762, 12.99], [-9.928, 1.728, 12.996], [-1.334, 4.014, 13.044], [-7.1, 2.495, 13.038], [-4.213, 3.248, 13.056], [-6.406, 5.971, 13.776], [-2.032, 0.562, 13.815], [-9.214, 5.198, 13.837], [-11.346, 1.341, 13.898], [-12.07, 4.409, 13.914], [-5.66, 2.894, 13.898], [-2.776, 3.626, 13.904], [-8.507, 2.098, 13.911], [-4.599, 4.81, 14.716], [-3.836, 1.725, 14.726], [-1.749, 5.556, 14.749], [-6.68, 0.971, 14.734], [-7.443, 4.044, 14.747], [-9.528, 0.192, 14.77], [-0.993, 2.48, 14.768], [-10.29, 3.262, 14.792], [-12.094, 4.409, 15.632], [-11.337, 1.337, 15.622], [-2.034, 0.577, 15.577], [-2.792, 3.644, 15.617], [-6.403, 5.951, 15.551], [-5.64, 2.883, 15.611], [-9.24, 5.185, 15.588], [-8.49, 2.107, 15.626], [-1.369, 4.024, 16.473], [-0.616, 0.957, 16.462], [-3.461, 0.2, 16.437], [-4.216, 3.264, 16.459], [-7.816, 5.569, 16.445], [-7.062, 2.498, 16.458], [-10.664, 4.798, 16.467], [-9.914, 1.724, 16.475], [-2.414, 2.11, 17.324], [-3.174, 5.178, 17.32], [-6.018, 4.418, 17.31], [-5.258, 1.347, 17.311], [-8.867, 3.651, 17.319], [-8.107, 0.578, 17.319], [-11.718, 2.877, 17.333], [-12.478, 5.938, 17.329], [-1.37, 4.025, 18.186], [-0.611, 0.96, 18.178], [-3.456, 0.198, 18.161], [-4.213, 3.264, 18.175], [-7.821, 5.563, 18.164], [-7.061, 2.499, 18.171], [-10.673, 4.793, 18.18], [-9.914, 1.728, 18.183], [-2.791, 3.645, 19.044], [-2.034, 0.579, 19.029], [-6.396, 5.946, 19.019], [-5.636, 2.883, 19.027], [-9.247, 5.178, 19.025], [-8.486, 2.115, 19.022], [-12.098, 4.408, 19.041], [-11.339, 1.344, 19.033], [-3.834, 1.733, 19.881], [-4.594, 4.793, 19.884], [-7.443, 4.033, 19.874], [-6.683, 0.967, 19.872], [-10.295, 3.265, 19.884], [-9.534, 0.193, 19.885], [-0.99, 2.496, 19.893], [-1.749, 5.553, 19.895], [-2.787, 3.643, 20.769], [-2.031, 0.579, 20.745], [-6.397, 5.946, 20.731], [-5.631, 2.886, 20.744], [-9.256, 5.174, 20.738], [-8.486, 2.12, 20.73], [-12.103, 4.402, 20.76], [-11.338, 1.345, 20.746], [-4.212, 3.266, 21.629], [-3.455, 0.199, 21.587], [-7.825, 5.562, 21.572], [-7.062, 2.506, 21.584], [-10.679, 4.785, 21.617], [-9.909, 1.736, 21.579], [-1.363, 4.019, 21.654], [-0.606, 0.959, 21.593]]}, "structure_relaxed_in_r2scan": {"lattice_angstrom": [[-1.519, 6.128, 0.0], [-12.153, 0.0, 0.0], [-1.691, 0.49, 37.26]], "species": ["V", "V", "V", "V", "V", "V", "V", "V", "B", "B", "B", "B", "B", "B", "B", "B", "B", "B", "B", "B", "B", "B", "B", "B", "V", "V", "V", "V", "V", "V", "V", "V", "O", "O", "O", "O", "Ga", "Ga", "Ga", "Ga", "O", "O", "O", "O", "Ga", "Ga", "Ga", "Ga", "O", "O", "O", "O", "O", "O", "O", "O", "Ga", "Ga", "Ga", "Ga", "O", "O", "O", "O", "Ga", "Ga", "Ga", "Ga", "O", "O", "O", "O", "O", "O", "O", "O", "Ga", "Ga", "Ga", "Ga", "O", "O", "O", "O", "Ga", "Ga", "Ga", "Ga", "O", "O", "O", "O", "O", "O", "O", "O", "Ga", "Ga", "Ga", "Ga", "O", "O", "O", "O", "Ga", "Ga", "Ga", "Ga", "O", "O", "O", "O", "O", "O", "O", "O", "Ga", "Ga", "Ga", "Ga", "O", "O", "O", "O", "Ga", "Ga", "Ga", "Ga", "O", "O", "O", "O", "O", "O", "O", "O", "Ga", "Ga", "Ga", "Ga", "O", "O", "O", "O", "Ga", "Ga", "Ga", "Ga", "O", "O", "O", "O", "O", "O", "O", "O", "Ga", "Ga", "Ga", "Ga", "O", "O", "O", "O", "Ga", "Ga", "Ga", "Ga", "O", "O", "O", "O", "O", "O", "O", "O", "Ga", "Ga", "Ga", "Ga", "O", "O", "O", "O", "Ga", "Ga", "Ga", "Ga", "O", "O", "O", "O", "V", "V", "V", "V", "V", "V", "V", "V", "B", "B", "B", "B", "B", "B", "B", "B", "B", "B", "B", "B", "B", "B", "B", "B", "V", "V", "V", "V", "V", "V", "V", "V", "B", "B", "B", "B", "B", "B", "B", "B", "B", "B", "B", "B", "B", "B", "B", "B", "V", "V", "V", "V", "V", "V", "V", "V", "B", "B", "B", "B", "B", "B", "B", "B", "B", "B", "B", "B", "B", "B", "B", "B", "V", "V", "V", "V", "V", "V", "V", "V", "B", "B", "B", "B", "B", "B", "B", "B", "B", "B", "B", "B", "B", "B", "B", "B"], "cartesian_positions_angstrom": [[-6.425, 0.101, -14.809], [-3.571, 0.867, -14.779], [-7.176, 3.16, -14.817], [-10.78, 5.417, -14.757], [-4.331, 3.931, -14.788], [-10.027, 2.396, -14.762], [-0.716, 1.63, -14.736], [-1.478, 4.664, -14.75], [-3.297, 5.839, -13.921], [-8.199, 1.264, -13.912], [-6.157, 5.069, -13.94], [-11.044, 0.438, -13.902], [-5.369, 2.029, -13.919], [-9.008, 4.278, -13.874], [-2.526, 2.782, -13.84], [-11.82, 3.511, -13.804], [-0.34, 0.092, -13.064], [-4.75, 5.471, -13.068], [-9.607, 0.858, -13.058], [-6.773, 1.628, -13.026], [-7.581, 4.723, -13.05], [-3.954, 2.384, -13.004], [-1.113, 3.128, -12.934], [-10.407, 3.918, -12.867], [-5.778, 3.563, -12.441], [-8.576, 2.752, -12.37], [-4.959, 0.452, -12.358], [-9.317, 5.88, -12.34], [-12.234, 5.135, -12.277], [-2.973, 4.467, -12.286], [-2.141, 1.129, -12.269], [-11.442, 1.849, -12.251], [-10.734, 0.266, -10.736], [-1.621, 0.001, -10.735], [-4.651, 0.191, -10.595], [-7.655, 0.106, -10.555], [-10.598, 3.652, -10.417], [-1.437, 3.502, -10.378], [-4.433, 3.342, -10.232], [-7.313, 3.474, -10.227], [-9.037, 2.495, -10.176], [-12.071, 2.329, -10.181], [-2.864, 2.225, -10.043], [-5.949, 2.351, -9.589], [-12.212, 0.448, -9.507], [-9.188, 0.598, -9.501], [-3.058, 0.394, -9.429], [-6.117, 0.493, -9.362], [-10.655, 4.731, -8.866], [-1.494, 4.689, -8.828], [-7.58, 4.708, -8.796], [-4.521, 4.659, -8.775], [-10.631, 0.675, -8.146], [-1.484, 0.621, -8.126], [-7.646, 0.657, -8.065], [-4.516, 0.602, -8.037], [-12.155, 4.848, -7.47], [-9.132, 4.86, -7.445], [-3.022, 4.828, -7.427], [-6.062, 4.84, -7.388], [-9.12, 2.947, -7.166], [-3.033, 2.92, -7.136], [-12.159, 2.931, -7.177], [-6.074, 2.964, -6.982], [-1.512, 1.953, -6.812], [-10.638, 1.982, -6.81], [-4.556, 1.965, -6.777], [-7.604, 1.99, -6.771], [-1.505, 5.199, -6.268], [-10.651, 5.178, -6.276], [-7.613, 5.212, -6.256], [-4.527, 5.217, -6.246], [-10.634, 1.51, -5.039], [-7.608, 1.489, -5.013], [-4.552, 1.485, -5.01], [-1.514, 1.505, -5.034], [-1.519, 4.751, -4.484], [-10.634, 4.751, -4.484], [-7.596, 4.751, -4.484], [-4.557, 4.751, -4.484], [-12.153, 3.757, -4.196], [-9.115, 3.757, -4.196], [-6.076, 3.757, -4.196], [-3.038, 3.757, -4.196], [-12.153, 1.848, -3.866], [-9.115, 1.848, -3.866], [-6.076, 1.848, -3.866], [-3.038, 1.848, -3.866], [-1.519, 6.085, -3.178], [-10.634, 6.085, -3.178], [-7.596, 6.085, -3.178], [-4.557, 6.085, -3.178], [-10.634, 2.013, -2.462], [-7.596, 2.013, -2.462], [-4.557, 2.013, -2.462], [-1.519, 2.013, -2.462], [-10.634, 0.123, -1.775], [-7.596, 0.123, -1.775], [-4.557, 0.123, -1.775], [-1.519, 0.123, -1.775], [-12.153, 4.341, -1.445], [-9.115, 4.341, -1.445], [-6.076, 4.341, -1.445], [-3.038, 4.341, -1.445], [-10.634, 3.348, -1.156], [-7.596, 3.348, -1.156], [-4.557, 3.348, -1.156], [-1.519, 3.348, -1.156], [-12.153, 0.476, -0.616], [-9.115, 0.476, -0.616], [-6.076, 0.476, -0.616], [-3.038, 0.476, -0.616], [-10.634, 2.88, 0.616], [-7.596, 2.88, 0.616], [-4.557, 2.88, 0.616], [-1.519, 2.88, 0.616], [-12.153, 0.008, 1.156], [-9.115, 0.008, 1.156], [-6.076, 0.008, 1.156], [-3.038, 0.008, 1.156], [-12.153, 5.143, 1.445], [-9.115, 5.143, 1.445], [-6.076, 5.143, 1.445], [-3.038, 5.143, 1.445], [-12.153, 3.233, 1.775], [-9.115, 3.233, 1.775], [-6.076, 3.233, 1.775], [-3.038, 3.233, 1.775], [-12.153, 1.343, 2.462], [-9.115, 1.343, 2.462], [-6.076, 1.343, 2.462], [-3.038, 1.343, 2.462], [-10.634, 3.399, 3.178], [-7.596, 3.399, 3.178], [-4.557, 3.399, 3.178], [-1.519, 3.399, 3.178], [-10.634, 1.509, 3.866], [-7.596, 1.509, 3.866], [-4.557, 1.509, 3.866], [-1.519, 1.509, 3.866], [-12.153, 5.727, 4.196], [-9.115, 5.727, 4.196], [-6.076, 5.727, 4.196], [-3.038, 5.727, 4.196], [-10.634, 4.734, 4.484], [-7.596, 4.734, 4.484], [-4.557, 4.734, 4.484], [-1.519, 4.734, 4.484], [-12.158, 1.87, 5.011], [-9.103, 1.866, 5.014], [-6.077, 1.845, 5.039], [-3.044, 1.85, 5.034], [-10.616, 4.272, 6.256], [-7.578, 4.305, 6.276], [-4.572, 4.285, 6.268], [-1.549, 4.267, 6.246], [-9.108, 1.366, 6.772], [-12.155, 1.39, 6.777], [-6.073, 1.372, 6.81], [-3.045, 1.402, 6.812], [-10.637, 0.391, 6.982], [-1.525, 0.435, 7.135], [-4.552, 0.424, 7.177], [-7.592, 0.408, 7.166], [-12.167, 4.643, 7.388], [-3.055, 4.655, 7.427], [-9.097, 4.623, 7.446], [-6.075, 4.635, 7.471], [-12.194, 2.752, 8.038], [-9.066, 2.698, 8.066], [-3.075, 2.734, 8.126], [-6.08, 2.68, 8.146], [-1.556, 4.824, 8.775], [-10.649, 4.774, 8.796], [-4.583, 4.795, 8.829], [-7.576, 4.751, 8.867], [-10.595, 2.861, 9.363], [-1.5, 2.961, 9.429], [-7.523, 2.755, 9.502], [-4.5, 2.907, 9.507], [-10.762, 1.003, 9.593], [-1.694, 1.13, 10.043], [-4.641, 1.026, 10.182], [-7.675, 0.859, 10.177], [-10.918, 6.007, 10.228], [-1.646, 6.14, 10.232], [-4.641, 5.981, 10.379], [-7.632, 5.829, 10.419], [-9.056, 3.249, 10.555], [-12.061, 3.165, 10.595], [-2.938, 3.354, 10.736], [-5.977, 3.088, 10.737], [-5.269, 1.508, 12.249], [-2.417, 2.226, 12.269], [-3.105, 5.015, 12.286], [-5.996, 4.347, 12.277], [-8.914, 3.602, 12.34], [-11.752, 2.903, 12.358], [-8.135, 0.603, 12.37], [-12.452, 5.92, 12.439], [-7.824, 5.565, 12.865], [-3.445, 0.226, 12.933], [-0.605, 0.97, 13.002], [-10.649, 4.76, 13.048], [-9.938, 1.727, 13.025], [-1.328, 4.012, 13.067], [-7.105, 2.498, 13.057], [-4.218, 3.262, 13.064], [-6.41, 5.972, 13.803], [-2.033, 0.573, 13.839], [-9.223, 5.205, 13.872], [-11.343, 1.326, 13.917], [-12.073, 4.414, 13.938], [-5.668, 2.917, 13.901], [-2.781, 3.644, 13.92], [-8.513, 2.091, 13.911], [-4.6, 4.819, 14.749], [-3.843, 1.725, 14.734], [-1.747, 5.552, 14.787], [-6.685, 0.958, 14.76], [-7.45, 4.066, 14.755], [-9.536, 0.194, 14.815], [-0.987, 2.487, 14.778], [-10.287, 3.254, 14.808], [-12.092, 4.406, 15.654], [-11.342, 1.344, 15.642], [-2.038, 0.581, 15.6], [-2.791, 3.64, 15.634], [-6.404, 5.955, 15.578], [-5.643, 2.884, 15.622], [-9.242, 5.183, 15.618], [-8.492, 2.111, 15.64], [-1.371, 4.026, 16.5], [-0.619, 0.96, 16.489], [-3.462, 0.204, 16.464], [-4.22, 3.268, 16.48], [-7.817, 5.57, 16.473], [-7.063, 2.5, 16.475], [-10.666, 4.798, 16.494], [-9.916, 1.724, 16.502], [-2.417, 2.11, 17.359], [-3.179, 5.179, 17.355], [-6.021, 4.413, 17.336], [-5.254, 1.347, 17.343], [-8.874, 3.643, 17.341], [-8.11, 0.579, 17.349], [-11.717, 2.874, 17.358], [-12.476, 5.936, 17.358], [-1.371, 4.029, 18.207], [-0.612, 0.961, 18.201], [-3.456, 0.197, 18.186], [-4.214, 3.266, 18.195], [-7.821, 5.563, 18.185], [-7.062, 2.499, 18.189], [-10.674, 4.791, 18.202], [-9.916, 1.728, 18.205], [-2.793, 3.647, 19.072], [-2.035, 0.578, 19.063], [-6.398, 5.943, 19.051], [-5.637, 2.883, 19.057], [-9.248, 5.181, 19.056], [-8.487, 2.117, 19.053], [-12.1, 4.41, 19.072], [-11.341, 1.345, 19.069], [-3.832, 1.734, 19.899], [-4.589, 4.793, 19.902], [-7.446, 4.036, 19.9], [-6.685, 0.97, 19.9], [-10.292, 3.265, 19.908], [-9.529, 0.202, 19.916], [-0.996, 2.497, 19.915], [-1.748, 5.559, 19.922], [-2.788, 3.64, 20.794], [-2.029, 0.577, 20.778], [-6.398, 5.947, 20.758], [-5.63, 2.884, 20.769], [-9.256, 5.175, 20.764], [-8.487, 2.12, 20.756], [-12.104, 4.403, 20.785], [-11.34, 1.345, 20.783], [-4.212, 3.263, 21.659], [-3.459, 0.204, 21.624], [-7.829, 5.566, 21.604], [-7.061, 2.5, 21.616], [-10.679, 4.79, 21.64], [-9.911, 1.734, 21.619], [-1.365, 4.018, 21.68], [-0.607, 0.96, 21.637]]}}], "notes_on_the_results": {"notes": ["at electron barriers under 0.31 eV the Fermi level is inside r²SCAN's own conduction band, whose electrons may hold the barrier up", "the search could add or remove atoms at the chemical potentials given, as if from a reservoir, and the interface energy includes what that gained; had the two crystals been their only source, with pure elements left over, the same cells would give 3.16 J/m², or less if those elements reacted in turn", "the valence edge is the highest level on the k-mesh, without spin–orbit coupling, so the gap and the hole barrier may be a little over this method's converged values"]}, "run_times": ["structure search with the learned potential PET-MAD, 3 runs (288 atoms): 1,329 to 1,659 s each on 16 vCPUs (AMD EPYC).", "r²SCAN relaxation, 3 runs (288 atoms): 441 to 589 s each on 16 vCPUs (AMD EPYC, Intel Xeon).", "r²SCAN single point (288 atoms): 1,254 s on 16 vCPUs (Intel Xeon).", "r²SCAN single point, 2 runs (288 atoms): 250 to 352 s each on 16 vCPUs (AMD EPYC, Intel Xeon)."]}